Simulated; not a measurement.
{"formula": "La2PtGa10", "space_group": "I4/mmm", "property": "relaxed structure and formation energy", "method": {"name": "r²SCAN", "program": "dft", "known_error": "On alloys and other crystals with few anions or none in our tests, it missed measured formation enthalpies by 0.05 eV per atom and volumes by 1.5% on average. Its competing phases and elements may have used any of our builds. Put on one zero, their energies agreed within 0.13 meV per atom in nine of ten, but about one magnetic run in fifty ended in another state."}, "notes": ["A learned potential took the relaxation's first steps, and DFT finished it. No distortion of lower symmetry was looked for, except any that an order of spins or orbitals brings, so the crystal may be unstable against one.", "The values with spin–orbit coupling rest on a further run, with no atom moved. All the others leave it out.", "The hull is built from a list of measured and predicted phases of these elements, in the same method. Most of those were relaxed by a learned potential and then loosely by DFT, which in a few left the potential's cell as it was.", "In our tests the cohesive energies of 22 transition metals missed by 0.4 eV per atom on average, and a compound carries its elements' errors in proportion.", "The states at the Fermi level are averaged over about 0.1 eV.", "A label such as Ga1 counts that element's sites, in the structure's order.", "The formation energy is relative to double hcp La, fcc Pt and α-Ga.", "Our list of phases has no other structure of this formula, so none was compared."], "structure": {"cell": {"a": 4.411, "c": 26.149}, "sites": [["La", "4e", 0, 0, 0.1443], ["Pt", "2a", 0, 0, 0], ["Ga", "4d", 0, 0.5, 0.25], ["Ga", "4e", 0, 0, 0.3023], ["Ga", "4e", 0, 0, 0.3955], ["Ga", "8g", 0, 0.5, 0.0512]], "relaxed_in": "r²SCAN", "before_relaxation": {"source": "a guess, made by putting other elements into another crystal's structure, and relaxing or resizing it with learned potentials", "space_group": "I4/mmm", "cell": {"a": 4.382, "c": 26.286}, "sites": [["La", "4e", 0, 0, 0.1435], ["Pt", "2a", 0, 0, 0], ["Ga", "4d", 0, 0.5, 0.25], ["Ga", "4e", 0, 0, 0.3021], ["Ga", "4e", 0, 0, 0.394], ["Ga", "8g", 0, 0.5, 0.0514]]}}, "values": {"formation_energy_eV_per_atom": -0.631, "energy_above_hull_meV_per_atom": 0, "cohesive_energy_eV_per_atom": 3.86, "band_gap_eV": 0.0, "states_at_fermi_level_per_eV_per_atom": 0.21, "unenhanced_sommerfeld_coefficient_mJ_per_K2_per_mol_of_atoms": 0.5, "density_g_per_cm3": 7.64, "volume_Å3_per_atom": 19.57, "magnetic_order": "none", "formation_energy_with_spin_orbit_eV_per_atom": -0.628, "band_gap_with_spin_orbit_eV": 0.0, "states_at_fermi_level_with_spin_orbit_per_eV_per_atom": 0.21, "dimensions_of_bonding": 3, "is_polar": false, "nearest_neighbours_Å": {"Ga–Ga": 2.44, "Pt–Ga": 2.58, "La–Ga": 3.29}, "neighbours": {"La": "16 Ga (8 at 3.29, 4 at 3.42 and 4 at 3.54 Å)", "Pt": "8 Ga at 2.58 Å [cube]", "Ga1": "8 Ga (4 at 2.60 and 4 at 3.12 Å) and 4 La at 3.54 Å [distorted cuboctahedron]", "Ga2": "5 Ga (1 at 2.44 and 4 at 2.60 Å) and 4 La at 3.42 Å", "Ga3": "5 Ga (1 at 2.44 and 4 at 2.61 Å) and 4 La at 3.29 Å", "Ga4": "2 Pt at 2.58 Å, 7 Ga (2 at 2.61, 1 at 2.68 and 4 at 3.12 Å) and 2 La at 3.29 Å"}, "shortest_distances_of_other_pairs_Å": {"La–Pt": 3.77}, "lowest_mixture_of_other_formulas": [{"formula": "LaPtGa6", "space_group": "P4/mmm", "share_of_atoms": 0.615, "formation_energy_eV_per_atom": -0.648, "structure_is_by_analogy": true}, {"formula": "LaGa3", "space_group": "C2/m", "share_of_atoms": 0.205, "formation_energy_eV_per_atom": -0.682, "structure_is_by_analogy": true}, {"formula": "LaGa6", "space_group": "C2/m", "share_of_atoms": 0.179, "formation_energy_eV_per_atom": -0.419, "structure_is_from": "our own calculations"}], "energy_above_that_mixture_meV_per_atom": -17}, "notes_on_the_results": {"notes": ["The relaxed crystal is itself among the listed phases, one built by analogy with a form of La₂NiGa₁₀.", "No lower state came from starting with parallel or opposed spins."]}, "run_times": {"relaxation_and_ground_state": ["The learned potential PET-MAD, first guess at the structure, which DFT may not use (13 atoms): 8 s on 4 vCPUs (Intel Xeon).", "r²SCAN single point, 7 runs (13 atoms): from 12 s (128 k-points, light settings) to 22 s (400 k-points) on 4 vCPUs (AMD EPYC), summing to 2.1 min.", "r²SCAN single point, 4 runs (26 atoms, spin-polarised, light settings): from 16 s (64 k-points) to 30 s (100 k-points) on 16 vCPUs (AMD EPYC), summing to 81 s.", "r²SCAN relaxation (13 atoms, 144 k-points, 5 steps): 10 s on 16 vCPUs (AMD EPYC).", "r²SCAN single point with band energies (13 atoms, 243 k-points, bands at 127 k-points): 13 s on 16 vCPUs (AMD EPYC).", "r²SCAN single point with density of states (13 atoms, 147 k-points, 1,176-point k-mesh for the density of states): 12 s on 16 vCPUs (AMD EPYC).", "r²SCAN+SOC single point with density of states (13 atoms, 147 k-points, 1,176-point k-mesh for the density of states): 35 s on 16 vCPUs (AMD EPYC).", "Together these used 49 vCPU-minutes."]}}